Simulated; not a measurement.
{"formula": "TiNb6Mo3", "space_group": "P2_1/m", "property": "Bader charges", "method": {"name": "r²SCAN, with Bader's analysis of the density", "program": "our DFT code", "known_error": "In our tests on over 100 crystals, our DFT code's and VASP's mean charges of an element differed by 0.01 e in the median, and by about 0.3 e at most, in perchlorates, where our DFT code's match a calculation with all the electrons."}, "notes": ["Sites are numbered by element in the order of the structure's list, and are given only where an element's atoms differ by 0.05 e or more.", "A Bader charge is not an oxidation state: in a salt it's usually smaller, and in an alloy it also counts how the atoms share the space.", "Our own script averages the atoms' charges, and gives any maximum of the density on a bond between two like atoms of a non-metal or metalloid to those atoms.", "Electrons between the atoms, as in an electride, count as an atom's unless the density has a maximum there."], "values": {"mean_charges_e": {"Ti": 0.9, "Nb": 0.18, "Mo": -0.67}, "charges_of_unlike_sites_e": {"Nb1": 0.08, "Nb2": 0.32, "Nb3": 0.52, "Nb4": 0.04, "Nb5": -0.11, "Nb6": 0.26}, "mean_basin_volumes_Å3": {"Ti": 12.1, "Nb": 17.1, "Mo": 18.8}}, "structure": {"cell": {"a": 7.988, "b": 4.546, "c": 9.764, "beta": 105.21}, "sites": [["Ti", "2e", 0.0474, 0.25, 0.4039], ["Nb", "2e", 0.165, 0.25, 0.7066], ["Nb", "2e", 0.3544, 0.25, 0.2995], ["Nb", "2e", 0.5501, 0.25, 0.9018], ["Nb", "2e", 0.7378, 0.25, 0.4927], ["Nb", "2e", 0.8562, 0.25, 0.7909], ["Nb", "2e", 0.9433, 0.25, 0.0971], ["Mo", "2e", 0.2491, 0.25, 0.0026], ["Mo", "2e", 0.4502, 0.25, 0.6003], ["Mo", "2e", 0.6499, 0.25, 0.1987]], "relaxed_in": "r²SCAN", "starting_structure": "a calculated one from the Alexandria database"}, "ground_state": {"method": "r²SCAN", "program": "our DFT code", "energy_above_hull_meV_per_atom": 19, "magnetic_order": "none"}, "run_times": {"this_property": ["Our DFT code, r²SCAN single point with Bader charges (20 atoms, 270 k-points): 30 s on 16 vCPUs (AMD EPYC)."]}}